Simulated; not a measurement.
{"material": "amorphous Si₆₄Al₂₀Zr₁₆ oxide", "family": "silicate glasses and oxynitrides", "design": {"base": "Si", "second": "Al", "second_percent": 20, "third": "Zr", "third_percent": 16, "fourth": null, "fourth_percent": 0, "nitrogen": 0}, "nominal_atomic_percent": {"Al": 6.9, "O": 65.52, "Si": 22.07, "Zr": 5.52}, "method": "One cell of this glass, which learned potentials quenched from the melt and DFT then relaxed. One cell's values scatter about the glass's. Springs kept the hot anions from pairing. So fast a quench leaves more disorder than a real glass has, and the composition may really crystallise or unmix. VASP then calculated the cells in r²SCAN+rVV10 at one k-point, without spin. A cell counts as relaxed if no force is over 0.15 eV/Å. A learned potential proposes how the ions follow a strain or a field, and directions in which it slides are pinned. That can leave one cell's modulus a fifth too high. The moduli are Voigt's averages, an upper bound. Neighbours are counted within 1.32 times the cation's usual distance to its three nearest anions, and their means are over the cations. The mean bond length averages each kind of bond's median. The formation energy is from the elements' crystals and molecules, whose runs had their own cutoff and k-meshes, with no correction. The electrons' responses are plain r²SCAN's. The spectrum is of independent electrons on a finer mesh, with the empty bands raised by HSE06's shift. Tauc's line is fitted where α is 30,000 to 200,000 per cm, and no gap is given where it ends well below the cells' lowest transitions. The index is at 633 nm, from ε∞ in a finite field, with that spectrum's dispersion.", "check_against_measurements": {"summary": "Against measurements on dense films and bulk glasses of oxides and oxynitrides, this method's mean error, and its root-mean-square error in a change, were: density 1% low and 5% (45 cases); Young's modulus 18% low and 21% (29 cases); index 1% high and 3% (34 cases); dielectric constant κ 3% low and 37% (76 cases); Tauc gap 13% low and 23% (31 cases, and 1 with no value). Over amorphous materials of all sorts, they were 1% high and 2% for 50 bond lengths, and 1% high and 13% for 53 coordination numbers. No formation energy or thermal conductivity was compared.", "properties": {"density": {"bar": "met", "least_change_taken_as_resolved": "12%"}, "Young's modulus": {"bar": "missed, with an error in a change of 21% (23% among films), against a bar of 11% and 64% for predicting no change", "least_change_taken_as_resolved": "26%"}, "refractive index": {"bar": "missed, with an error in a change of 4.1% among films, against a bar of 3.5% and 19% for predicting no change", "least_change_taken_as_resolved": "7%"}, "dielectric constant κ": {"bar": "missed, with an error in a change of 37% (45% among films), against a bar of 15% and 90% for predicting no change", "least_change_taken_as_resolved": "57%"}, "Tauc gap": {"bar": "missed, with an error in a change of 23%, against a bar of 9% and 39% for predicting no change", "least_change_taken_as_resolved": "26%"}, "mean bond length": {"bar": "missed, with an error in a change of 2.7% among films, against a bar of 2% and 22% for predicting no change", "least_change_taken_as_resolved": "4%"}, "mean coordination number": {"bar": "missed, with an error in a change of 13% (15% among films), against a bar of 10% and 69% for predicting no change", "least_change_taken_as_resolved": "17%"}}}, "atoms_in_the_cell": {"Al": 8, "O": 66, "Si": 22, "Zr": 5}, "density_g_per_cm3": 2.603, "mean_coordination": 4.2, "mean_bond_length_angstrom": 1.729, "formation_energy_ev_per_atom": -3.07, "static_dielectric_constant": 5.33, "refractive_index": 1.555, "tauc_gap_ev": 6.025, "electronic_dielectric_constant": 2.381, "hse06_gap_between_levels_at_gamma_ev": 5.32, "failures": ["It gave no elastic constants. They came out unstable, which this method's noise can cause."], "structure_from_the_learned_potential": {"cubic_cell_side_angstrom": 11.453, "positions_angstrom": {"Al": [[0.856, 4.582, 8.675], [7.085, 7.786, 2.987], [8.534, 3.753, 2.073], [5.797, 7.799, 11.143], [3.427, 1.631, 11.127], [8.952, 6.179, 3.996], [0.874, 10.231, 9.554], [11.353, 0.692, 0.578]], "O": [[8.862, 2.048, 6.78], [9.351, 2.436, 9.544], [9.404, 5.833, 5.664], [10.222, 2.015, 4.494], [9.366, 4.598, 3.418], [3.016, 10.846, 3.24], [5.777, 0.257, 3.343], [4.969, 1.913, 10.405], [8.486, 8.127, 6.499], [9.65, 10.884, 7.015], [6.214, 6.104, 10.84], [2.314, 1.503, 9.868], [4.79, 9.833, 4.966], [4.626, 5.124, 1.293], [7.393, 2.111, 11.207], [6.859, 9.332, 3.544], [9.626, 10.279, 4.182], [7.973, 2.178, 2.602], [1.73, 7.276, 11.33], [2.545, 4.602, 5.627], [2.121, 4.941, 9.83], [3.362, 0.347, 0.817], [0.446, 2.93, 8.552], [0.027, 8.611, 6.04], [4.958, 4.854, 4.747], [2.251, 9.415, 1.226], [1.395, 1.732, 4.758], [8.983, 7.74, 3.139], [3.867, 2.373, 5.251], [2.317, 1.843, 7.272], [7.229, 4.834, 1.694], [11.376, 8.767, 8.97], [0.642, 0.136, 8.515], [6.849, 10.955, 0.667], [8.845, 10.115, 10.537], [10.324, 8.056, 11.227], [9.657, 0.965, 0.373], [0.005, 8.533, 3.417], [7.112, 6.354, 4.107], [2.346, 9.531, 10.04], [6.606, 8.999, 10.269], [11.404, 6.025, 9.912], [0.632, 5.477, 7.213], [6.942, 2.577, 8.623], [7.372, 3.953, 5.173], [0.969, 6.529, 4.765], [7.169, 11.167, 5.425], [6.834, 0.129, 9.565], [0.907, 0.172, 1.883], [2.79, 3.108, 0.817], [3.216, 3.901, 3.176], [6.304, 7.288, 1.509], [8.868, 4.314, 7.666], [0.461, 2.282, 0.136], [0.921, 4.914, 0.766], [0.579, 3.09, 2.631], [0.072, 4.023, 5.09], [11.349, 10.553, 11.06], [9.418, 7.297, 8.766], [5.107, 2.571, 1.749], [2.847, 11.288, 5.772], [9.804, 9.74, 1.635], [2.333, 8.826, 4.79], [4.165, 8.122, 11.357], [6.466, 5.96, 6.641], [9.412, 3.6, 0.57]], "Si": [[6.422, 5.256, 5.19], [6.445, 1.676, 9.905], [10.029, 9.648, 0.048], [3.673, 3.892, 4.723], [6.134, 10.514, 4.34], [1.382, 1.591, 8.589], [8.502, 2.794, 8.217], [9.984, 9.136, 3.12], [2.68, 8.631, 11.33], [3.241, 10.174, 4.666], [9.063, 2.299, 11.162], [4.027, 3.712, 1.788], [0.869, 8.156, 4.748], [1.111, 3.336, 1.106], [10.669, 7.489, 9.767], [1.334, 5.8, 10.928], [7.225, 10.42, 10.654], [2.376, 10.948, 1.761], [1.069, 5.223, 5.701], [0.251, 2.64, 4.136], [6.135, 5.668, 0.936], [2.633, 1.423, 5.779]], "Zr": [[10.046, 9.025, 7.267], [8.279, 6.359, 7.313], [6.522, 1.171, 1.788], [9.015, 0.289, 5.419], [9.295, 3.712, 5.514]]}}, "structure_relaxed_by_dft": {"cubic_cell_side_angstrom": 11.437, "positions_angstrom": {"Al": [[0.847, 4.592, 8.676], [7.083, 7.771, 2.987], [8.53, 3.746, 2.071], [5.791, 7.79, 11.146], [3.414, 1.623, 11.115], [8.959, 6.173, 3.988], [0.88, 10.228, 9.54], [11.331, 0.688, 0.586]], "O": [[8.86, 2.047, 6.77], [9.339, 2.423, 9.528], [9.391, 5.83, 5.658], [10.209, 2.011, 4.487], [9.361, 4.591, 3.407], [3.003, 10.844, 3.259], [5.762, 0.255, 3.326], [4.964, 1.88, 10.398], [8.478, 8.131, 6.489], [9.638, 10.887, 7.01], [6.188, 6.095, 10.821], [2.317, 1.5, 9.842], [4.783, 9.82, 4.967], [4.609, 5.122, 1.298], [7.381, 2.111, 11.19], [6.844, 9.317, 3.534], [9.607, 10.272, 4.172], [7.979, 2.163, 2.594], [1.745, 7.273, 11.306], [2.547, 4.592, 5.624], [2.136, 4.929, 9.817], [3.328, 0.348, 0.827], [0.421, 2.939, 8.566], [0.011, 8.589, 6.032], [4.953, 4.84, 4.708], [2.219, 9.406, 1.248], [1.402, 1.725, 4.734], [8.973, 7.737, 3.137], [3.871, 2.363, 5.25], [2.279, 1.874, 7.252], [7.216, 4.807, 1.676], [11.38, 8.752, 8.968], [0.631, 0.143, 8.499], [6.842, 10.93, 0.654], [8.844, 10.085, 10.503], [10.319, 8.038, 11.22], [9.637, 0.955, 0.377], [0.01, 8.527, 3.406], [7.116, 6.338, 4.09], [2.353, 9.541, 10.045], [6.597, 8.975, 10.244], [11.404, 6.008, 9.896], [0.633, 5.471, 7.208], [6.928, 2.583, 8.611], [7.363, 3.936, 5.148], [0.964, 6.513, 4.748], [7.152, 11.16, 5.42], [6.852, 0.126, 9.536], [0.881, 0.175, 1.906], [2.783, 3.1, 0.806], [3.197, 3.879, 3.17], [6.31, 7.273, 1.504], [8.854, 4.312, 7.647], [0.461, 2.268, 0.125], [0.927, 4.913, 0.769], [0.568, 3.084, 2.617], [0.076, 4.016, 5.077], [11.341, 10.544, 11.046], [9.414, 7.28, 8.758], [5.103, 2.57, 1.734], [2.839, 11.271, 5.793], [9.787, 9.738, 1.629], [2.326, 8.813, 4.793], [4.172, 8.148, 11.396], [6.46, 5.945, 6.617], [9.411, 3.594, 0.569]], "Si": [[6.414, 5.243, 5.165], [6.44, 1.667, 9.883], [10.025, 9.633, 0.044], [3.669, 3.881, 4.716], [6.124, 10.501, 4.334], [1.363, 1.604, 8.579], [8.492, 2.793, 8.202], [9.971, 9.128, 3.113], [2.68, 8.638, 11.335], [3.232, 10.16, 4.682], [9.053, 2.294, 11.145], [4.012, 3.704, 1.785], [0.864, 8.139, 4.743], [1.103, 3.33, 1.096], [10.663, 7.473, 9.756], [1.354, 5.794, 10.915], [7.226, 10.396, 10.624], [2.352, 10.938, 1.786], [1.068, 5.213, 5.695], [0.25, 2.632, 4.124], [6.122, 5.654, 0.933], [2.626, 1.423, 5.774]], "Zr": [[10.031, 9.03, 7.273], [8.262, 6.361, 7.308], [6.519, 1.167, 1.778], [9.001, 0.302, 5.408], [9.282, 3.709, 5.501]]}}, "run_times": ["melt and quench on the learned potential PET-MAD-S 1.6 (with VASP's single points, to correct its pressure), 6 runs (99 to 101 atoms): 4,527 to 10,462 s each on 4 vCPUs (AMD EPYC).", "r²SCAN+rVV10 relaxation in VASP, 6 runs (99 to 101 atoms): 376 to 581 s each on 16 vCPUs (AMD EPYC, Intel Xeon).", "r²SCAN response to a field in VASP, 4 runs (99 to 101 atoms): 885 to 2,174 s each on 16 vCPUs (AMD EPYC, Intel Xeon).", "r²SCAN response to a field in VASP (again, by damped steps, as the Born charges had missed their sum rule), 2 runs (99 to 101 atoms): 2,501 to 3,018 s each on 16 vCPUs (AMD EPYC).", "r²SCAN+rVV10 force constants in VASP, 4 runs (99 to 101 atoms): 463 to 2,223 s each on 16 vCPUs (AMD EPYC, Intel Xeon).", "r²SCAN+rVV10 elastic constants in VASP, 4 runs (99 to 101 atoms): 698 to 1,278 s each on 16 vCPUs (AMD EPYC, Intel Xeon).", "HSE06 levels in VASP, 4 runs (99 to 101 atoms): 152 to 417 s each on 16 vCPUs (AMD EPYC).", "r²SCAN optical spectrum in VASP, 4 runs (99 to 101 atoms): 502 to 948 s each on 16 vCPUs (AMD EPYC, Intel Xeon).", "r²SCAN+rVV10 elastic constants in VASP, with no result, 2 runs: 1,291 to 1,308 s each on 16 vCPUs (AMD EPYC)."]}